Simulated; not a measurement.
{"formula": "SrFe12O19", "space_group": "P6_3/mmc", "property": "relaxed structure and ground state", "method": {"name": "PBE+D3", "program": "dft", "in_general": "The crystal is relaxed with density functional theory in a plane-wave PAW code, using PBE+D3, with spin. That is PBE, a GGA functional, with the D3(BJ) correction for dispersion forces. DFT starts from a learned potential's guess (PET-MAD or PET-OMat) where that lies near the starting structure, and from the starting structure too where the guess goes far. A few collinear magnetic orders are tried wherever a moment survives, and the relaxation keeps the starting symmetry unless such an order lowers it. All this is at 0 K, for perfectly ordered crystals, without zero-point energy, spin–orbit coupling or a Hubbard U.", "caveats": ["The ground state's runs didn't search the filling of the open d or f shell, so a state of lower energy, perhaps with a gap, may have been missed."]}, "caution": "Some of these results are doubtful; see the notes after them.", "values": {"volume_Å3_per_atom": 10.49, "density_g_per_cm3": 5.25, "formation_energy_eV_per_atom": -1.414, "band_gap_eV": 0.0, "magnetic_order": "ferrimagnetic", "net_spin_moment_μB_per_formula_unit": 19.83, "largest_atomic_spin_moment_μB": 3.54}, "structure": {"cell": {"a": 5.818, "c": 22.909}, "sites": [["Sr", "2c", "1/3", "2/3", 0.25], ["Fe", "2a", 0, 0, 0], ["Fe", "2b", 0, 0, 0.25], ["Fe", "4f", "1/3", "2/3", 0.5261], ["Fe", "4f", "1/3", "2/3", 0.691], ["Fe", "12k", 0.1691, 0.3382, 0.1095], ["O", "4e", 0, 0, 0.155], ["O", "4f", "1/3", "2/3", 0.0556], ["O", "6h", 0.8162, 0.6324, 0.25], ["O", "12k", 0.1588, 0.3176, 0.5529], ["O", "12k", 0.4998, 0.9996, 0.1531]], "relaxed_in": "PBE+D3", "starting_structure": "a measured one from the Crystallography Open Database", "before_relaxation": {"space_group": "P6_3/mmc", "cell": {"a": 5.886, "c": 23.054}, "sites": [["Sr", "2c", "1/3", "2/3", 0.25], ["Fe", "2a", 0, 0, 0], ["Fe", "2b", 0, 0, 0.25], ["Fe", "4f", "1/3", "2/3", 0.5258], ["Fe", "4f", "1/3", "2/3", 0.6902], ["Fe", "12k", 0.1674, 0.3348, 0.1091], ["O", "4e", 0, 0, 0.1527], ["O", "4f", "1/3", "2/3", 0.0602], ["O", "6h", 0.8185, 0.637, 0.25], ["O", "12k", 0.1596, 0.3192, 0.5553], ["O", "12k", 0.4871, 0.9742, 0.1533]]}}, "measured": ["Measured at 293 K: a = 5.886 Å and c = 23.054 Å (Lepoittevin, Journal of Solid State Chemistry, 2016; COD 1561394). The relaxed volume is 2.9% smaller. In the measured cell, the relaxed fractional coordinates put every atom within 0.13 Å of its measured place. One Fe atom's 6 nearest O in the measured crystal lie at a mean of 2.05 Å, and in the relaxed one the same atoms lie at a mean of 1.96 Å. Either the calculation or the measurement may be at fault, since published coordinates are often much less sure than the cell."], "notes_on_the_results": {"notes": ["Relaxed SrFe₁₂O₁₉: space group P6_3/mmc, 64 atoms in the primitive cell, 10.49 Å³ per atom, 5.25 g/cm³", "Neighbours: Sr has 12 O (6 at 2.78 and 6 at 2.91 Å) [SrO₁₂ anticuboctahedron]. Fe1 and Fe5 have 6 O at 1.94 to 2.10 Å [FeO₆ octahedron, angles 83 to 97°]. Fe2 has 5 O (3 at 1.85 and 2 at 2.18 Å) [FeO₅ trigonal bipyramid]. Fe3 has 4 O (3 at 1.86 and 1 at 1.87 Å) [FeO₄ tetrahedron]. Fe4 has 6 O (3 at 1.89 and 3 at 2.02 Å) [FeO₆ octahedron, angles 80 to 101°]. O1 and O4 have 4 Fe at 1.86 to 2.18 Å. O2 has 4 Fe (1 at 1.87 and 3 at 2.06 Å). O3 has 3 Fe (1 at 1.85 and 2 at 2.02 Å) and 2 Sr at 2.91 Å. O5 has 3 Fe (1 at 1.89 and 2 at 1.94 Å) and 1 Sr at 2.78 Å. The shortest Fe–Fe distance is 2.70 Å and Sr–Fe 3.36 Å.", "Formation energy: −1.414 eV per atom, from fcc Sr (space group Fm-3m), ferromagnetic bcc Fe (space group Im-3m) and O₂ molecules.", "D3's coefficients for Fe aren't steady in this crystal. As its lengths go from 85% to 102%, their change moves D3's energy by 20 meV per atom, by the program s-dftd3. In our tests of HSE06+D3, crystals in which it moved by over 8 meV per atom typically came out 2% larger in volume than in r²SCAN+rVV10, and others 3% smaller. So this cell and its energy may be false.", "Magnetism: ferrimagnetic, with a net moment of 19.83 μB per formula unit (μ₀M = 0.688 T). Spins are parallel out to 3.03 Å, and opposed in all of the Fe1–Fe3 pairs at 3.41 Å and in all of the Fe4–Fe5 pairs at 3.46 Å. The moments within atomic spheres, whose radii are about 0.4 of each atom's shortest bond and so grow with it, are Fe1 3.54, Fe2 3.20, Fe3 −3.11, Fe4 −2.80, Fe5 3.43, O1 0.38, O2 0.11, O3 0.09, O4 0.09, O5 0.16 μB.", "This is the lowest state found from 108 collinear starts. On one structure close to the final one, rougher runs with fewer k-points give the states these energies in meV per Fe, by the share of pairs that are opposed: this order (none of Fe4–Fe4 at 2.70 Å, none of Fe5–Fe5 at 2.87 Å, none of Fe1–Fe5 at 3.03 Å, all of Fe1–Fe3 at 3.41 Å, all of Fe4–Fe5 at 3.46 Å and all of Fe2–Fe4 at 3.62 Å), −212; all of Fe4–Fe4 at 2.70 Å, none of Fe5–Fe5 at 2.87 Å, none of Fe1–Fe5 at 3.03 Å, all of Fe1–Fe3 at 3.41 Å, all of Fe4–Fe5 at 3.46 Å and half of Fe2–Fe4 at 3.62 Å, −196; none of Fe4–Fe4 at 2.70 Å, none of Fe5–Fe5 at 2.87 Å, none of Fe1–Fe5 at 3.03 Å, all of Fe1–Fe3 at 3.41 Å, all of Fe4–Fe5 at 3.46 Å and none of Fe2–Fe4 at 3.62 Å, −173; none of Fe4–Fe4 at 2.70 Å, none of Fe5–Fe5 at 2.87 Å, none of Fe1–Fe5 at 3.03 Å, none of Fe1–Fe3 at 3.41 Å, all of Fe4–Fe5 at 3.46 Å and all of Fe2–Fe4 at 3.62 Å, 0. With each relaxed and with the full k-points, this state lies 43 meV per Fe below parallel spins. The list leaves out further states, from −121 up.", "The Fe ions lie on a symmetry axis with their d level partly filled. Uniform strains that split it led to no clearly lower state, but no run started from a Jahn–Teller distortion that alternates from ion to ion. So PBE+D3 could have missed a gap that needs such a distortion, or an order of the orbitals or charges.", "In the relaxed state with parallel spins, an ion's moment is under half of its size here, so that difference isn't a coupling of the spins, and isn't counted as one.", "Band gap (PBE+D3): none, so it is a metal. The density of states at the Fermi level, averaged over about 0.1 eV, is 0.19 per eV per atom. Its spin polarisation is 5%, in favour of the majority spin. It isn't a half-metal: the majority spin has a gap of 0.55 eV, but the Fermi level lies 0.05 eV below it."], "on_the_method": {"caveats": ["D3's coefficients for Fe aren't steady in this crystal. As its lengths go from 85% to 102%, their change moves D3's energy by 20 meV per atom, by the program s-dftd3. In our tests of HSE06+D3, crystals in which it moved by over 8 meV per atom typically came out 2% larger in volume than in r²SCAN+rVV10, and others 3% smaller. So this cell and its energy may be false.", "D3's coefficients change steeply with this crystal's size, which may have given it a false cell, energy, modulus or magnetic order."]}}, "run_times": {"this_calculation": ["The learned potential PET-OMat, first guess at the structure, which DFT may not use (64 atoms): 16 s on 4 vCPUs (Intel Xeon).", "PBE+D3 single point, 2 runs (64 atoms): 28 s (50 k-points, light settings) and 87 s (16 k-points, spin-polarised) on 4 vCPUs (AMD EPYC).", "PBE+D3 single point, 104 runs (spin-polarised): from 18 s to 3.4 min (both of those: 64 atoms, 50 k-points, light settings) on 16 vCPUs, summing to 1.9 h.", "PBE+D3 relaxation, 11 runs (spin-polarised): from 67 s to 13 min (both of those: 64 atoms, 98 k-points, 7 steps) on 16 vCPUs, summing to 36 min.", "PBE+D3 single point, 8 runs (64 atoms, 50 k-points, spin-polarised, light settings): 4.8 to 15 min each on 32 vCPUs, summing to 69 min.", "PBE+D3 single point (64 atoms, 16 k-points, spin-polarised): 6.7 min on 16 vCPUs (AMD EPYC).", "PBE+D3 single point, with its SCF unconverged (64 atoms, 50 k-points, spin-polarised, light settings): 2.2 min on 16 vCPUs (AMD EPYC).", "PBE+D3 single point, with its SCF unconverged (64 atoms, 16 k-points, spin-polarised): 5.8 min on 4 vCPUs (AMD EPYC).", "PBE+D3 single point with band energies, 2 runs (64 atoms, 243 k-points, spin-polarised): 69 s (bands at 16 k-points) and 90 s (bands at 52 k-points) on 16 vCPUs (AMD EPYC).", "s-dftd3, D3 dispersion energies at several volumes (64 atoms): 1 s on 4 vCPUs (AMD EPYC).", "Together these used 81 vCPU-hours."]}}